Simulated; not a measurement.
{"formula": "Ba2PdAu4Ge3", "space_group": "P-4m2", "property": "electric field gradients and quadrupole couplings", "method": {"name": "r²SCAN", "program": "our DFT code", "known_error": "These runs use's own PAW data, which differ from the ground state's."}, "notes": ["The gradients are for atoms at rest. Vzz is the tensor's principal value of largest size. A coupling is the size of eQVzz/h, for the isotope's tabulated quadrupole moment Q (Stone, IAEA, INDC(NDS)-0833, 2021). A site's number counts its element's sites in the structure's order.", "Spin–orbit coupling is left out, which can move the gradients at and beside Au. In our tests it moved some heavy elements' by next to nothing, and Bi's in Bi₂Se₃ by over half."], "caution": "Some of these results are doubtful; see the notes after them.", "structure": {"cell": {"a": 4.637, "c": 10.546}, "sites": [["Ba", "2g", 0, 0.5, 0.2437], ["Pd", "1a", 0, 0, 0], ["Au", "1c", 0.5, 0.5, 0.5], ["Au", "1d", 0, 0, 0.5], ["Au", "2g", 0, 0.5, 0.8689], ["Ge", "1b", 0.5, 0.5, 0], ["Ge", "2g", 0, 0.5, 0.623]], "relaxed_in": "r²SCAN", "starting_structure": "a calculated one from the Alexandria database"}, "values": {"sites": {"Ba": {"Vzz_1e21_V_per_m2": 0.95, "asymmetry": 0.99, "isotope": "137Ba", "quadrupole_coupling_size_MHz": 5.44, "highest_NQR_line_MHz": 3.14}, "Pd": {"Vzz_1e21_V_per_m2": 4.18, "asymmetry": 0.0, "isotope": "105Pd", "quadrupole_coupling_size_MHz": 66.8, "highest_NQR_line_MHz": 20.0}, "Au1": {"Vzz_1e21_V_per_m2": 4.93, "asymmetry": 0.0, "Vzz_axis": "along c", "isotope": "197Au", "quadrupole_coupling_size_MHz": 65.2, "highest_NQR_line_MHz": 32.6}, "Au2": {"Vzz_1e21_V_per_m2": 2.15, "asymmetry": 0.0, "Vzz_axis": "along c", "isotope": "197Au", "quadrupole_coupling_size_MHz": 28.4, "highest_NQR_line_MHz": 14.2}, "Au3": {"Vzz_1e21_V_per_m2": 10.3, "asymmetry": 0.26, "Vzz_axis": "at right angles to c", "isotope": "197Au", "quadrupole_coupling_size_MHz": 136, "highest_NQR_line_MHz": 68.8}, "Ge1": {"Vzz_1e21_V_per_m2": -4.51, "asymmetry": 0.0, "isotope": "73Ge", "quadrupole_coupling_size_MHz": 21.4, "highest_NQR_line_MHz": 3.56}, "Ge2": {"Vzz_1e21_V_per_m2": 0.48, "asymmetry": 0.0, "isotope": "73Ge", "quadrupole_coupling_size_MHz": 2.26, "highest_NQR_line_MHz": 0.376}}}, "ground_state": {"method": "r²SCAN", "program": "our DFT code", "energy_above_hull_meV_per_atom": 91, "magnetic_order": "none"}, "notes_on_the_results": {"notes": ["At Au2, a coarser mesh of k-points changes the gradient by 15%.", "By Löwdin's projections in our DFT code, Au1's d orbitals hold 9.61 electrons, and dxy + dx²−y² − (dxz + dyz)/2 − dz² is −0.01, with z along the axis of Vzz; Au2's d orbitals hold 9.61 electrons, and dxy + dx²−y² − (dxz + dyz)/2 − dz² is +0.01, with z along the axis of Vzz; Au3's d orbitals hold 9.61 electrons, and dxy + dx²−y² − (dxz + dyz)/2 − dz² is −0.06, with z along the axis of Vzz. These counts move charge from anions to cations, so they compare only between sites with like neighbours, and to about 0.03 electron. A positive imbalance makes Vzz more positive, but uneven p orbitals, which aren't counted, often outweigh it.", "The gradient at Pd is what is left of large parts that cancel. In our repeats of gradients over 0.3 × 10²¹ V/m² that passed our other checks, our DFT code's and VASP's sizes differed by over a quarter at 3 of 36 sites of Pd.", "The gradient at Au1, Au2 and Au3 is less sure than the known error says. Those of linear gold(I) were 11 to 38% too small, and those of square-planar gold(III) up to 1.9 mm/s off, most of all where the measured one is near zero.", "At Ba, Pd, Ge1 and Ge2, a coarser mesh of k-points may change the gradient by up to a quarter, or by 0.04 × 10²¹ V/m² where it is small.", "Where the asymmetry is near 1, Vzz's sign and axis say little."]}, "run_times": {"this_property": ["Our DFT code, r²SCAN single point with electric field gradients (10 atoms, 1,690 k-points): 83 s on 4 vCPUs (Intel Xeon).", "Our DFT code, r²SCAN single point with electric field gradients on a coarser k-mesh as a check (10 atoms, 784 k-points): 80 s on 4 vCPUs (Intel Xeon).", "Our DFT code, r²SCAN single point (10 atoms, 384 k-points): 36 s on 4 vCPUs (Intel Xeon).", "Together these used 13 vCPU-minutes."]}}